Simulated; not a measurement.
{"formula": "MgNi4B", "space_group": "P6/mmm", "property": "Bader charges", "method": {"name": "r²SCAN, with Bader's analysis of the density", "program": "our DFT code", "known_error": "In our tests on over 100 crystals, our DFT code's and VASP's mean charges of an element differed by 0.01 e in the median, and by about 0.3 e at most, in perchlorates, where our DFT code's match a calculation with all the electrons."}, "notes": ["Sites are numbered by element in the order of the structure's list, and are given only where an element's atoms differ by 0.05 e or more.", "A Bader charge is not an oxidation state: in a salt it's usually smaller, and in an alloy it also counts how the atoms share the space.", "Our own script averages the atoms' charges, and gives any maximum of the density on a bond between two like atoms of a non-metal or metalloid to those atoms.", "Electrons between the atoms, as in an electride, count as an atom's unless the density has a maximum there."], "structure": {"cell": {"a": 4.82, "c": 6.774}, "sites": [["Mg", "1a", 0, 0, 0], ["Mg", "1b", 0, 0, 0.5], ["Ni", "2c", "1/3", "2/3", 0], ["Ni", "6i", 0.5, 0, 0.2935], ["B", "2d", "1/3", "2/3", 0.5]], "relaxed_in": "r²SCAN", "starting_structure": "a calculated one from the Alexandria database"}, "values": {"mean_charges_e": {"Mg": 1.64, "Ni": -0.35, "B": -0.25}, "charges_of_unlike_sites_e": {"Ni1": -0.44, "Ni2": -0.32}, "mean_basin_volumes_Å3": {"Mg": 5.9, "Ni": 13.6, "B": 7.7}}, "ground_state": {"method": "r²SCAN", "program": "our DFT code", "energy_above_hull_meV_per_atom": 100, "magnetic_order": "none"}, "run_times": {"this_property": ["Our DFT code, r²SCAN single point with Bader charges (12 atoms, 800 k-points): 49 s on 4 vCPUs (Intel Xeon)."]}}